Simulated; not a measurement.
{"formula": "C17H19ClN2O3", "space_group": "C2", "property": "effective masses", "method": {"name": "r²SCAN+rVV10 without spin–orbit coupling or phonons, as the bare bands' conductivity masses, averaged over each edge's carriers at 300 K", "program": "The DFT code and BoltzTraP2 26.3.1"}, "notes": ["A carrier's mass is the harmonic mean over directions.", "The distance to the next band is the least at one k-point, among the states within 0.1 eV of the edge.", "A density-of-states mass gives the effective density of states at 300 K, and can lie under the conductivity mass where a band isn't parabolic.", "Values are capped at 50 mₑ. A heavier mass is only rough, and the interpolation's noise can make it far too light.", "Coordinates of k are in the reciprocal axes of the conventional cell.", "The remaining notes are on the crystal's structure and ground state.", "In a crystal of molecules, the gap in r²SCAN+rVV10 was typically 35 to 45% narrower than by G₀W₀ in our tests."], "structure": {"cell": {"a": 14.925, "b": 9.379, "c": 5.316, "beta": 91.89}, "sites": [["C", "2a", 0, 0, 0], ["C", "4c", 0.0269, 0.7755, 0.9], ["C", "4c", 0.0981, 0.9658, 0.6433], ["C", "4c", 0.1061, 0.112, 0.5997], ["C", "4c", 0.1433, 0.8691, 0.4955], ["C", "4c", 0.1596, 0.16, 0.4109], ["C", "4c", 0.189, 0.5251, 0.0563], ["C", "4c", 0.1981, 0.9174, 0.3064], ["C", "4c", 0.2072, 0.0637, 0.265], ["H", "2a", 0, 0.1156, 0], ["H", "4c", 0.0047, 0.3813, 0.1482], ["H", "4c", 0.0509, 0.6869, 0.7922], ["H", "4c", 0.0712, 0.1896, 0.711], ["H", "4c", 0.1373, 0.7554, 0.5258], ["H", "4c", 0.1496, 0.5901, 0.1809], ["H", "4c", 0.1441, 0.4614, 0.9347], ["H", "4c", 0.1646, 0.2732, 0.3744], ["H", "4c", 0.2329, 0.8401, 0.1943], ["H", "4c", 0.2333, 0.4552, 0.1681], ["O", "2a", 0, 0.3194, 0], ["O", "4c", 0.2402, 0.6217, 0.9104], ["N", "4c", 0.0433, 0.9162, 0.8396], ["Cl", "2b", 0, 0.4903, 0.5]], "relaxed_in": "r²SCAN+rVV10", "starting_structure": "a measured one from the Crystallography Open Database"}, "values": {"electron_mass_mₑ": 11, "electron_masses_by_direction_mₑ": {"along c": 4.4, "normal to the bc plane": 33, "along b": "over 50"}, "electron_density_of_states_mass_mₑ": 8.7, "effective_density_of_conduction_states_at_300_K_per_cm3": 6.4e+20, "conduction_bottom_at": "zone-boundary point k = (1, 0, −0.5)", "distance_to_the_next_conduction_band_eV": 0.49, "hole_mass_mₑ": 12, "hole_masses_by_direction_mₑ": {"at 17° from [10−1]": 5.5, "at 34° from [101]": 28, "along b": 35}, "hole_density_of_states_mass_mₑ": 12, "effective_density_of_valence_states_at_300_K_per_cm3": 1.1e+21, "valence_top_at": "near k = (0.17, 0, −0.17)", "distance_to_the_next_valence_band_eV": 0.13}, "ground_state": {"method": "r²SCAN+rVV10", "program": "dft", "energy_above_hull_meV_per_atom": 210, "magnetic_order": "none"}, "notes_on_the_results": {"notes": ["Electrons, whose edge lies at the zone-boundary point k = (1, 0, −0.5): 4.42 mₑ along c, 32.9 normal to the bc plane and 65 along b, with a harmonic mean of 11.0. Their density-of-states mass, with all bands and valleys, is 8.69 mₑ. At the edge's own wavevector, the next band lies 0.90 eV higher. Among the states within 0.1 eV of the edge, that vertical distance falls to about 0.49 eV.", "The remaining notes are on the crystal's structure and ground state.", "Its volume ends 7% smaller than in the measured structure from which it began. The calculation leaves out thermal and zero-point expansion."], "on_the_method": {"known_error": "We have no test on crystals of molecules or on bands as narrow as its electrons' and holes', whose masses depend strongly on the functional, and whose real carriers often hop as small polarons."}}, "run_times": {"this_property": ["r²SCAN+rVV10 single point with band energies, 5 runs (42 atoms, 30 k-points): from 18 s (bands at 18 k-points) to 55 s (bands at 320 k-points) on 16 vCPUs, summing to 2.8 min.", "BoltzTraP2, band interpolation and Boltzmann transport (42 atoms, 4 bands, 306 irreducible k-points): 4 s on 4 vCPUs (AMD EPYC).", "Together these used 45 vCPU-minutes."]}}